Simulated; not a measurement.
{"formula": "Ba5Pb2I2", "space_group": "Cmce", "property": "orbital make-up of the electronic states", "method": {"name": "r²SCAN+rVV10, with Löwdin's projections of the states", "program": "our DFT code", "known_error": "In our tests on 61 crystals, our DFT code and VASP agreed within 0.05 eV on a centre and 1 point on a share nine times in ten, but another choice of orbitals often changes a share by 10 to 60% of itself, and typically moves a centre by 0.1 eV, or by 0.3 for an early metal's d and 0.7 for a metal's p."}, "notes": ["Our DFT code projects the states on free atoms' orbitals, made orthogonal by Löwdin's method, and our own script averages over energy, so counts and shares are approximate.", "A shell's centre is the mean energy of the middle 80% of its filled states, over all its element's atoms, and its marks are the means around their 10% and 90% points. Its count includes its share of the bonds, so a formally empty shell has one too.", "Energies are from the valence-band top, and states are counted down to −17 eV. A shell may have gaps between its marks, so its centre is a mean and needn't be a level. Weight in a distant band can pull a mark far out, and the centre too.", "The shares of the highest filled and the lowest empty state are means over any states that are degenerate with them. Those within 0.3 eV can differ, since a flatter band nearby can outweigh that state.", "The rest of the states lies in shells that aren't named, such as most elements' outer s, or in no orbital, as between the atoms. At the lowest empty state it is so large that the named shells are a poor description. Most metals' empty p shells aren't projected on, so their neighbours' counts and shares take in part of that weight.", "The empty d shell of Ba is projected on for the shares, and not for the counts.", "The d shell of Ba is wide enough to take in part of the neighbours' states, so its weight in the filled states can be too high.", "These states are calculated without spin–orbit coupling, which would split Ba 5p, I 5p and Pb 6p, and could mix or swap the make-up of the band edges.", "The remaining notes are on the crystal's structure and ground state.", "Without spin–orbit coupling, the gap in r²SCAN+rVV10 of a compound of Pb, Bi or Po can be far wider than the real one, as it is in PbTe and Bi₂Te₃.", "With spin–orbit coupling a gap in r²SCAN+rVV10 is usually too narrow, so it needn't be nearer the real one than the gap without."], "structure": {"cell": {"a": 17.429, "b": 9.745, "c": 9.764}, "sites": [["Ba", "4a", 0, 0, 0], ["Ba", "16g", 0.118, 0.144, 0.3589], ["Pb", "8f", 0, 0.1592, 0.6593], ["I", "8d", 0.2041, 0, 0]], "relaxed_in": "r²SCAN+rVV10", "starting_structure": "a calculated one from the Alexandria database"}, "values": {"filled_shells": {"Ba 5p": {"electrons_per_atom": 6.0, "centre_eV": -14.58, "lower_mark_eV": -14.9, "upper_mark_eV": -14.2}, "Pb 6s": {"electrons_per_atom": 1.8, "centre_eV": -7.87, "lower_mark_eV": -8.0, "upper_mark_eV": -7.7}, "Pb 6p": {"electrons_per_atom": 4.4, "centre_eV": -1.04, "lower_mark_eV": -2.3, "upper_mark_eV": -0.4}, "I 5p": {"electrons_per_atom": 5.7, "centre_eV": -4.99, "lower_mark_eV": -5.3, "upper_mark_eV": -4.7}}, "shares_within_0.3_eV_of_the_valence_band_top_percent": {"Ba 5d": 48, "Pb 6p": 46, "I 5p": 1, "the rest": 5}, "shares_within_0.3_eV_of_the_conduction_band_bottom_percent": {"Ba 5d": 52, "Pb 6p": 7, "Pb 6s": 4, "I 5p": 1, "the rest": 36}, "shares_of_the_highest_filled_state_percent": {"Pb 6p": 53, "Ba 5d": 40, "I 5p": 3, "the rest": 3}, "shares_of_the_lowest_empty_state_percent": {"Pb 6s": 13, "Ba 5d": 6, "Pb 6p": 3, "the rest": 78}}, "ground_state": {"method": "r²SCAN+rVV10", "program": "our DFT code", "energy_above_hull_meV_per_atom": 36, "magnetic_order": "none"}, "notes_on_the_results": {"notes": ["The highest energy at which Ba 5p holds most of the states is −14.10 eV, and the next band begins 5.95 eV above that."]}, "run_times": {"this_property": ["Our DFT code, r²SCAN+rVV10 single point with density of states, 2 runs (18 atoms, 48 k-points, 294-point k-mesh for the density of states): 2.0 to 2.3 min each on 16 vCPUs (Intel Xeon).", "Of these, the runs added for the analysis of the shells (methods run: r²SCAN+rVV10) used 33 vCPU-minutes.", "Of these, the runs added for the analysis of the band edges (methods run: r²SCAN+rVV10) used 37 vCPU-minutes.", "A calculation may also rest on runs that weren't added for it."]}}